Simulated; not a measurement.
{"material": "amorphous Hf₅₄Si₂₅Al₂₁ oxynitride with 30% N", "nominal_atomic_percent": {"Al": 7.93, "Hf": 20.39, "N": 18.67, "O": 43.56, "Si": 9.44}, "how_its_cells_were_made": "The learned potential PET-MAD-S 1.6 cooled 6 melts of about 99 atoms (starting temperature 4000 to 4500 K) at 89 to 98 K/ps, with its pressure corrected to DFT's, to 45% of their starting temperature, and then to 300 K in a few ps. VASP, in r²SCAN+rVV10 without spin, then relaxed each glass's atoms and volume at 0 K. Springs kept the hot anions from pairing. So fast a quench leaves more disorder than a real glass has, and the composition may really crystallise or unmix.", "cell": "Number 6 of 6. One cell's values scatter about the glass's.", "atoms_in_the_cell": {"Al": 8, "Hf": 20, "N": 18, "O": 43, "Si": 9}, "structure": {"method": "A learned potential's quench, last relaxed in r²SCAN+rVV10 by our DFT code.", "cubic_cell_side_angstrom": 10.531, "positions_angstrom": {"Al": [[10.22, 10.51, 9.73], [8.06, 5.83, 7.91], [3.82, 10.27, 2.5], [3.62, 5.36, 2.42], [3.23, 2.4, 3.82], [6.97, 5.76, 0.16], [1.79, 1.44, 1.15], [6.47, 5.86, 3.27]], "Hf": [[2.37, 9.21, 7.32], [1.43, 7.95, 2.49], [7.46, 9.25, 0.48], [7.89, 2.13, 10.44], [4.78, 8.22, 4.53], [0.31, 0.59, 5.59], [5.41, 0.64, 8.95], [0.8, 4.92, 3.81], [10.28, 7.53, 9.25], [0.6, 3.1, 9.58], [5.19, 7.44, 9.0], [5.31, 0.68, 5.59], [8.41, 2.37, 4.11], [8.18, 1.65, 7.22], [2.87, 2.43, 6.7], [2.06, 5.68, 7.75], [5.29, 3.66, 8.54], [10.42, 7.49, 5.66], [7.83, 8.94, 7.53], [8.82, 4.29, 1.74]], "N": [[6.9, 2.12, 5.44], [6.6, 7.1, 7.45], [4.42, 1.45, 7.36], [9.07, 0.35, 3.84], [6.87, 2.34, 8.64], [6.37, 9.58, 4.63], [0.54, 6.87, 3.86], [6.12, 4.58, 6.62], [9.72, 2.43, 5.84], [1.18, 9.13, 9.5], [8.9, 9.09, 9.37], [2.32, 6.29, 1.63], [4.87, 6.73, 2.75], [6.2, 7.46, 0.38], [0.63, 5.18, 5.96], [4.53, 2.3, 9.98], [4.33, 2.88, 5.18], [1.05, 5.41, 9.52]], "O": [[3.69, 8.09, 0.26], [2.69, 4.2, 3.47], [3.39, 4.15, 7.75], [8.97, 4.34, 7.5], [0.26, 4.79, 1.7], [4.47, 4.28, 1.37], [7.18, 3.99, 0.37], [5.22, 9.38, 1.9], [0.5, 1.54, 2.34], [9.38, 1.47, 8.96], [6.62, 6.72, 4.79], [8.4, 6.14, 9.63], [6.74, 0.13, 7.2], [2.68, 10.31, 1.06], [4.36, 6.64, 5.76], [3.11, 8.79, 3.31], [0.94, 3.26, 7.62], [7.63, 5.88, 1.97], [3.36, 7.2, 8.2], [7.94, 8.94, 2.42], [1.67, 0.61, 7.13], [5.62, 5.45, 9.39], [0.3, 9.52, 2.31], [8.76, 8.45, 5.06], [1.07, 7.51, 7.42], [0.99, 1.18, 10.14], [6.66, 0.52, 0.21], [6.25, 9.18, 9.02], [1.81, 1.95, 4.88], [9.21, 0.3, 0.82], [9.55, 3.4, 0.05], [1.04, 9.18, 5.57], [9.41, 4.14, 3.73], [0.12, 7.2, 0.72], [3.99, 9.36, 6.11], [8.14, 2.42, 2.12], [3.38, 1.92, 2.02], [9.28, 10.41, 6.81], [6.43, 4.19, 3.86], [2.15, 3.18, 0.41], [3.63, 9.9, 9.01], [4.06, 0.67, 3.94], [9.18, 7.16, 7.38]], "Si": [[9.94, 0.31, 2.33], [3.8, 2.99, 0.73], [1.05, 5.82, 0.67], [2.69, 9.34, 10.23], [10.26, 3.87, 6.6], [7.95, 9.43, 3.99], [5.88, 6.19, 6.18], [5.88, 3.52, 5.28], [4.94, 7.83, 1.42]]}}, "density": {"method": "The volume that VASP's r²SCAN+rVV10 gave after the learned potential's quench.", "known_error": "It was 4% from the measured density (root mean square) in 45 oxide glasses and dense films.", "g_per_cm3": 7.08}, "thermal_conductivity": {"method": "Calculated by the harmonic theory of Allen and Feldman, in r²SCAN+rVV10 without spin, by our plane-wave PAW DFT code. That relaxed the cell's atoms again at its volume, to 0.003 eV/Å, and found its force constants by perturbation theory, at 500 eV and Γ. They were interpolated to 4×4×4 wavevectors, with the long-ranged forces of the Born charges. A mode's diffusivity sums its couplings to the others by the heat flux, and we gave that sum's delta function a Gaussian's standard deviation of 1.4 meV, which is four spacings of the lower half of the modes. The modes have Bose–Einstein statistics, and the structure is frozen at every temperature. Anharmonicity, the long free paths of sound waves, any electrons' heat and a film's interfaces are left out.", "known_error": "It usually reads low, and it failed its check on films. For about 55 bulk oxide glasses at room temperature, it gave a median 0.8 of the measured value, and 0.65 to 1.1 for eight in ten. About a quarter of those were measured as diffusivities, which we multiplied by our own heat capacities. For 19 oxide and nitride films the median was 0.8 too, but that range was 0.5 to 1.6, and it predicted the changes between one laboratory's films no better than assuming none. In–Zn and In–Ga–Zn oxides read 0.45 to 0.75, and no oxide of Hf or Zr could be checked. Other temperatures are nearly unchecked, and the cold values can be much lower still, as Si₃N₄'s was at 100 K.", "at_300_k_w_per_m_k": 0.807, "along_x_y_and_z_at_300_k_w_per_m_k": [0.771, 0.832, 0.817], "by_temperature_w_per_m_k": {"100 K": 0.364, "150 K": 0.519, "200 K": 0.642, "250 K": 0.736, "300 K": 0.807, "400 K": 0.9, "500 K": 0.954, "600 K": 0.988}}, "dielectric_response": {"method": "Perturbation theory in r²SCAN+rVV10 by our DFT code, on a shifted 2×2×2 mesh, with the ions' part from the harmonic modes at Γ. One soft mode can dominate that part in a cell.", "known_error": "These weren't themselves checked against measurements. In 356 oxide cells both constants were a median 2% above those of a method in VASP, whose static constant erred by about 25% against measured oxides. That one was 1.6 to 1.8 times too high for five of nine films with much La or Zr, and only 0.4 to 0.6 of the four highest measured constants, those of Nb₂O₅, SrTa₂O₆, LaLuO₃ and a bismuth borate.", "electronic_dielectric_constant": 4.3, "static_dielectric_constant": 16.8, "mean_born_charges_e": {"Al": 2.97, "Hf": 4.72, "N": -2.75, "O": -2.31, "Si": 3.38}}, "run_times": ["r²SCAN+rVV10 relaxation, perturbation theory with a field and Allen–Feldman sums in our DFT code (98 atoms): 593 s on 16 vCPUs (AMD EPYC)."]}